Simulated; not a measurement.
{"series": "dissociative adsorption, as the face changes (reaction: NH₃(g) → NH₂* + H*; crystal: GaN; cover of the other sites: none)", "what_changes": "the face", "about": "These values are gathered from the members' own records, and the series may have further members that aren't given here. A pair of members is compared in the methods that have both. The methods disagree on it if two put it in opposite orders, each by more than any stated margin, and it's otherwise too close to tell if one is within that margin. Signs are counted likewise. A percentage is null where the mean size is within the margin. Agreement between methods doesn't show that they're right.", "quantities": [{"quantity": "the barrier from the lowest earlier minimum on the surface to the saddle, in eV", "methods_and_checks": ["Plane-wave PAW DFT on slabs in the DFT code, with no zero-point terms. A learned potential proposed the structures, r²SCAN+rVV10 converged them, and any other method is a single point on those. This sort of step missed our check against measurements. Against 3 measured activation energies of hydrides' and HCl's sticking on Si(001) and Ge(001), with zero-point terms added and the lowest of our mechanisms for each, r²SCAN+rVV10 was off by 0.33 eV on average (98% of their mean size), and too low in each. On the same structures the error was 0.26 eV (77%) in HSE06-D3(BJ), 0.21 eV (62%) in rev-vdW-DF2, 0.19 eV (57%) in RPBE. An apparent activation energy of sticking is only a rough measure of the saddle's energy from the gas. RPBE has no dispersion term, so can put a state that dispersion binds, as it does a large adsorbed molecule, far too high. The methods' agreement is therefore also counted without it."], "members": [{"member": "(000-1)-2×2 with metal adatoms, at an adatom and the nearest rest atom (bare Ga and bare N)", "r²SCAN+rVV10": 0.22, "HSE06-D3(BJ)": 0.23, "rev-vdW-DF2": 0.13, "RPBE": 0.21}, {"member": "(0001)-2×2 with metal adatoms, at an adatom and the nearest rest atom (bare Ga and bare Ga)", "r²SCAN+rVV10": 1.23, "HSE06-D3(BJ)": 1.32, "rev-vdW-DF2": 1.16, "RPBE": 1.2}, {"member": "(10-10), at two bonded surface atoms (bare Ga and bare N)", "note": "Its own record lists a doubt. In its lowest product a fragment is also bonded to a further atom of the surface, and other members may have missed such a form.", "r²SCAN+rVV10": 0.85, "HSE06-D3(BJ)": 0.84, "rev-vdW-DF2": 0.83, "RPBE": 0.81, "ωB97M-V": 0.93}, {"member": "(11-20), at two bonded surface atoms (bare Ga and bare N)", "r²SCAN+rVV10": 1.38, "HSE06-D3(BJ)": 1.39, "rev-vdW-DF2": 1.36, "RPBE": 1.31, "ωB97M-V": 1.47}], "agreement": {"margin": 0.03, "all methods but RPBE": {"on_each_member's_sign": {"agree": 4, "disagree": 0}, "on_each_pair's_order": {"agree": 6, "disagree": 0}}, "all methods": {"on_each_member's_sign": {"agree": 4, "disagree": 0}, "on_each_pair's_order": {"agree": 6, "disagree": 0}}, "HSE06-D3(BJ) against r²SCAN+rVV10": {"on_each_member's_sign": {"agree": 4, "disagree": 0}, "on_each_pair's_order": {"agree": 6, "disagree": 0}, "mean_difference": 0.025, "mean_absolute_difference_as_percent_of_the_mean_size": 3.3, "mean_absolute_difference_in_changes_between_members_as_percent_of_their_mean_size": 7.8}, "rev-vdW-DF2 against r²SCAN+rVV10": {"on_each_member's_sign": {"agree": 4, "disagree": 0}, "on_each_pair's_order": {"agree": 6, "disagree": 0}, "mean_difference": -0.05, "mean_absolute_difference_as_percent_of_the_mean_size": 5.4, "mean_absolute_difference_in_changes_between_members_as_percent_of_their_mean_size": 6.7}, "ωB97M-V against r²SCAN+rVV10": {"on_each_member's_sign": {"agree": 2, "disagree": 0}, "on_each_pair's_order": {"agree": 1, "disagree": 0}, "mean_difference": 0.085, "mean_absolute_difference_as_percent_of_the_mean_size": 7.6, "mean_absolute_difference_in_changes_between_members_as_percent_of_their_mean_size": 1.9}, "RPBE against r²SCAN+rVV10": {"on_each_member's_sign": {"agree": 4, "disagree": 0}, "on_each_pair's_order": {"agree": 6, "disagree": 0}, "mean_difference": -0.0375, "mean_absolute_difference_as_percent_of_the_mean_size": 4.1, "mean_absolute_difference_in_changes_between_members_as_percent_of_their_mean_size": 4.9}}}, {"quantity": "the largest rise on the whole way from the reactants to the products, any desorption included, in eV", "methods_and_checks": ["Plane-wave PAW DFT on slabs in the DFT code, with no zero-point terms. A learned potential proposed the structures, r²SCAN+rVV10 converged them, and any other method is a single point on those. This sort of step missed our check against measurements. Against 3 measured activation energies of hydrides' and HCl's sticking on Si(001) and Ge(001), with zero-point terms added and the lowest of our mechanisms for each, r²SCAN+rVV10 was off by 0.33 eV on average (98% of their mean size), and too low in each. On the same structures the error was 0.26 eV (77%) in HSE06-D3(BJ), 0.21 eV (62%) in rev-vdW-DF2, 0.19 eV (57%) in RPBE. An apparent activation energy of sticking is only a rough measure of the saddle's energy from the gas. RPBE has no dispersion term, so can put a state that dispersion binds, as it does a large adsorbed molecule, far too high. The methods' agreement is therefore also counted without it."], "members": [{"member": "(000-1)-2×2 with metal adatoms, at an adatom and the nearest rest atom (bare Ga and bare N)", "r²SCAN+rVV10": 0.22, "HSE06-D3(BJ)": 0.23, "rev-vdW-DF2": 0.13, "RPBE": 0.21}, {"member": "(0001)-2×2 with metal adatoms, at an adatom and the nearest rest atom (bare Ga and bare Ga)", "r²SCAN+rVV10": 1.23, "HSE06-D3(BJ)": 1.32, "rev-vdW-DF2": 1.16, "RPBE": 1.2}, {"member": "(10-10), at two bonded surface atoms (bare Ga and bare N)", "note": "Its own record lists a doubt. In its lowest product a fragment is also bonded to a further atom of the surface, and other members may have missed such a form.", "r²SCAN+rVV10": 0.85, "HSE06-D3(BJ)": 0.84, "rev-vdW-DF2": 0.83, "RPBE": 0.81, "ωB97M-V": 0.93}, {"member": "(11-20), at two bonded surface atoms (bare Ga and bare N)", "r²SCAN+rVV10": 1.38, "HSE06-D3(BJ)": 1.39, "rev-vdW-DF2": 1.36, "RPBE": 1.31, "ωB97M-V": 1.47}], "agreement": {"margin": 0.03, "all methods but RPBE": {"on_each_member's_sign": {"agree": 4, "disagree": 0}, "on_each_pair's_order": {"agree": 6, "disagree": 0}}, "all methods": {"on_each_member's_sign": {"agree": 4, "disagree": 0}, "on_each_pair's_order": {"agree": 6, "disagree": 0}}, "HSE06-D3(BJ) against r²SCAN+rVV10": {"on_each_member's_sign": {"agree": 4, "disagree": 0}, "on_each_pair's_order": {"agree": 6, "disagree": 0}, "mean_difference": 0.025, "mean_absolute_difference_as_percent_of_the_mean_size": 3.3, "mean_absolute_difference_in_changes_between_members_as_percent_of_their_mean_size": 7.8}, "rev-vdW-DF2 against r²SCAN+rVV10": {"on_each_member's_sign": {"agree": 4, "disagree": 0}, "on_each_pair's_order": {"agree": 6, "disagree": 0}, "mean_difference": -0.05, "mean_absolute_difference_as_percent_of_the_mean_size": 5.4, "mean_absolute_difference_in_changes_between_members_as_percent_of_their_mean_size": 6.7}, "ωB97M-V against r²SCAN+rVV10": {"on_each_member's_sign": {"agree": 2, "disagree": 0}, "on_each_pair's_order": {"agree": 1, "disagree": 0}, "mean_difference": 0.085, "mean_absolute_difference_as_percent_of_the_mean_size": 7.6, "mean_absolute_difference_in_changes_between_members_as_percent_of_their_mean_size": 1.9}, "RPBE against r²SCAN+rVV10": {"on_each_member's_sign": {"agree": 4, "disagree": 0}, "on_each_pair's_order": {"agree": 6, "disagree": 0}, "mean_difference": -0.0375, "mean_absolute_difference_as_percent_of_the_mean_size": 4.1, "mean_absolute_difference_in_changes_between_members_as_percent_of_their_mean_size": 4.9}}}, {"quantity": "the saddle's energy from the gas, in eV", "methods_and_checks": ["Plane-wave PAW DFT on slabs in the DFT code, with no zero-point terms. A learned potential proposed the structures, r²SCAN+rVV10 converged them, and any other method is a single point on those. This sort of step missed our check against measurements. Against 3 measured activation energies of hydrides' and HCl's sticking on Si(001) and Ge(001), with zero-point terms added and the lowest of our mechanisms for each, r²SCAN+rVV10 was off by 0.33 eV on average (98% of their mean size), and too low in each. On the same structures the error was 0.26 eV (77%) in HSE06-D3(BJ), 0.21 eV (62%) in rev-vdW-DF2, 0.19 eV (57%) in RPBE. An apparent activation energy of sticking is only a rough measure of the saddle's energy from the gas. RPBE has no dispersion term, so can put a state that dispersion binds, as it does a large adsorbed molecule, far too high. The methods' agreement is therefore also counted without it."], "members": [{"member": "(000-1)-2×2 with metal adatoms, at an adatom and the nearest rest atom (bare Ga and bare N)", "r²SCAN+rVV10": -1.25, "HSE06-D3(BJ)": -1.27, "rev-vdW-DF2": -1.13, "RPBE": -0.67}, {"member": "(0001)-2×2 with metal adatoms, at an adatom and the nearest rest atom (bare Ga and bare Ga)", "r²SCAN+rVV10": -0.62, "HSE06-D3(BJ)": -0.55, "rev-vdW-DF2": -0.44, "RPBE": 0.17}, {"member": "(10-10), at two bonded surface atoms (bare Ga and bare N)", "note": "Its own record lists a doubt. In its lowest product a fragment is also bonded to a further atom of the surface, and other members may have missed such a form.", "r²SCAN+rVV10": -0.81, "HSE06-D3(BJ)": -0.8, "rev-vdW-DF2": -0.68, "RPBE": -0.24, "ωB97M-V": -0.69}, {"member": "(11-20), at two bonded surface atoms (bare Ga and bare N)", "r²SCAN+rVV10": -0.39, "HSE06-D3(BJ)": -0.36, "rev-vdW-DF2": -0.26, "RPBE": 0.22, "ωB97M-V": -0.26}], "agreement": {"margin": 0.03, "all methods but RPBE": {"on_each_member's_sign": {"agree": 4, "disagree": 0}, "on_each_pair's_order": {"agree": 6, "disagree": 0}}, "all methods": {"on_each_member's_sign": {"agree": 2, "disagree": 2}, "on_each_pair's_order": {"agree": 6, "disagree": 0}}, "HSE06-D3(BJ) against r²SCAN+rVV10": {"on_each_member's_sign": {"agree": 4, "disagree": 0}, "on_each_pair's_order": {"agree": 6, "disagree": 0}, "mean_difference": 0.0225, "mean_absolute_difference_as_percent_of_the_mean_size": 4.2, "mean_absolute_difference_in_changes_between_members_as_percent_of_their_mean_size": 10.5}, "rev-vdW-DF2 against r²SCAN+rVV10": {"on_each_member's_sign": {"agree": 4, "disagree": 0}, "on_each_pair's_order": {"agree": 6, "disagree": 0}, "mean_difference": 0.14, "mean_absolute_difference_as_percent_of_the_mean_size": 18.2, "mean_absolute_difference_in_changes_between_members_as_percent_of_their_mean_size": 6.5}, "ωB97M-V against r²SCAN+rVV10": {"on_each_member's_sign": {"agree": 2, "disagree": 0}, "on_each_pair's_order": {"agree": 1, "disagree": 0}, "mean_difference": 0.125, "mean_absolute_difference_as_percent_of_the_mean_size": 20.8, "mean_absolute_difference_in_changes_between_members_as_percent_of_their_mean_size": 2.4}, "RPBE against r²SCAN+rVV10": {"on_each_member's_sign": {"agree": 2, "disagree": 2}, "on_each_pair's_order": {"agree": 6, "disagree": 0}, "mean_difference": 0.637, "mean_absolute_difference_as_percent_of_the_mean_size": 83.1, "mean_absolute_difference_in_changes_between_members_as_percent_of_their_mean_size": 24.9}}}, {"quantity": "the adsorption energy, in eV", "methods_and_checks": ["Plane-wave PAW DFT on slabs in the DFT code, with no zero-point terms. A learned potential proposed the structures, r²SCAN+rVV10 converged them, and any other method is a single point on those. This sort of step missed our check against measurements. Against 3 measured activation energies of hydrides' and HCl's sticking on Si(001) and Ge(001), with zero-point terms added and the lowest of our mechanisms for each, r²SCAN+rVV10 was off by 0.33 eV on average (98% of their mean size), and too low in each. On the same structures the error was 0.26 eV (77%) in HSE06-D3(BJ), 0.21 eV (62%) in rev-vdW-DF2, 0.19 eV (57%) in RPBE. An apparent activation energy of sticking is only a rough measure of the saddle's energy from the gas. RPBE has no dispersion term, so can put a state that dispersion binds, as it does a large adsorbed molecule, far too high. The methods' agreement is therefore also counted without it."], "members": [{"member": "(000-1)-2×2 with metal adatoms, at an adatom and the nearest rest atom (bare Ga and bare N)", "r²SCAN+rVV10": -1.48, "HSE06-D3(BJ)": -1.5, "rev-vdW-DF2": -1.26, "RPBE": -0.89}, {"member": "(0001)-2×2 with metal adatoms, at an adatom and the nearest rest atom (bare Ga and bare Ga)", "r²SCAN+rVV10": -1.85, "HSE06-D3(BJ)": -1.86, "rev-vdW-DF2": -1.6, "RPBE": -1.03}, {"member": "(10-10), at two bonded surface atoms (bare Ga and bare N)", "note": "Its own record lists a doubt. In its lowest product a fragment is also bonded to a further atom of the surface, and other members may have missed such a form.", "r²SCAN+rVV10": -1.67, "HSE06-D3(BJ)": -1.64, "rev-vdW-DF2": -1.51, "RPBE": -1.04, "ωB97M-V": -1.62}, {"member": "(11-20), at two bonded surface atoms (bare Ga and bare N)", "r²SCAN+rVV10": -1.77, "HSE06-D3(BJ)": -1.75, "rev-vdW-DF2": -1.61, "RPBE": -1.08, "ωB97M-V": -1.73}], "agreement": {"margin": 0.03, "all methods but RPBE": {"on_each_member's_sign": {"agree": 4, "disagree": 0}, "on_each_pair's_order": {"agree": 5, "disagree": 0, "too_close_to_tell": 1}}, "all methods": {"on_each_member's_sign": {"agree": 4, "disagree": 0}, "on_each_pair's_order": {"agree": 4, "disagree": 1, "too_close_to_tell": 1}}, "HSE06-D3(BJ) against r²SCAN+rVV10": {"on_each_member's_sign": {"agree": 4, "disagree": 0}, "on_each_pair's_order": {"agree": 6, "disagree": 0}, "mean_difference": 0.005, "mean_absolute_difference_as_percent_of_the_mean_size": 1.2, "mean_absolute_difference_in_changes_between_members_as_percent_of_their_mean_size": 14.9}, "rev-vdW-DF2 against r²SCAN+rVV10": {"on_each_member's_sign": {"agree": 4, "disagree": 0}, "on_each_pair's_order": {"agree": 5, "disagree": 0, "too_close_to_tell": 1}, "mean_difference": 0.197, "mean_absolute_difference_as_percent_of_the_mean_size": 11.7, "mean_absolute_difference_in_changes_between_members_as_percent_of_their_mean_size": 27.3}, "ωB97M-V against r²SCAN+rVV10": {"on_each_member's_sign": {"agree": 2, "disagree": 0}, "on_each_pair's_order": {"agree": 1, "disagree": 0}, "mean_difference": 0.045, "mean_absolute_difference_as_percent_of_the_mean_size": 2.6, "mean_absolute_difference_in_changes_between_members_as_percent_of_their_mean_size": 10.0}, "RPBE against r²SCAN+rVV10": {"on_each_member's_sign": {"agree": 4, "disagree": 0}, "on_each_pair's_order": {"agree": 4, "disagree": 1, "too_close_to_tell": 1}, "mean_difference": 0.682, "mean_absolute_difference_as_percent_of_the_mean_size": 40.3, "mean_absolute_difference_in_changes_between_members_as_percent_of_their_mean_size": 62.0}}}, {"quantity": "the reaction energy, in eV", "methods_and_checks": ["Plane-wave PAW DFT on slabs in the DFT code, with no zero-point terms. A learned potential proposed the structures, r²SCAN+rVV10 converged them, and any other method is a single point on those. This sort of step missed our check against measurements. Against 3 measured activation energies of hydrides' and HCl's sticking on Si(001) and Ge(001), with zero-point terms added and the lowest of our mechanisms for each, r²SCAN+rVV10 was off by 0.33 eV on average (98% of their mean size), and too low in each. On the same structures the error was 0.26 eV (77%) in HSE06-D3(BJ), 0.21 eV (62%) in rev-vdW-DF2, 0.19 eV (57%) in RPBE. An apparent activation energy of sticking is only a rough measure of the saddle's energy from the gas. RPBE has no dispersion term, so can put a state that dispersion binds, as it does a large adsorbed molecule, far too high. The methods' agreement is therefore also counted without it."], "members": [{"member": "(000-1)-2×2 with metal adatoms, at an adatom and the nearest rest atom (bare Ga and bare N)", "r²SCAN+rVV10": -2.85, "HSE06-D3(BJ)": -3.01, "rev-vdW-DF2": -2.58, "RPBE": -2.36}, {"member": "(0001)-2×2 with metal adatoms, at an adatom and the nearest rest atom (bare Ga and bare Ga)", "r²SCAN+rVV10": -1.38, "HSE06-D3(BJ)": -1.35, "rev-vdW-DF2": -1.13, "RPBE": -0.56}, {"member": "(10-10), at two bonded surface atoms (bare Ga and bare N)", "note": "Its own record lists a doubt. In its lowest product a fragment is also bonded to a further atom of the surface, and other members may have missed such a form.", "r²SCAN+rVV10": -2.19, "HSE06-D3(BJ)": -2.16, "rev-vdW-DF2": -2.03, "RPBE": -1.57, "ωB97M-V": -2.2}, {"member": "(11-20), at two bonded surface atoms (bare Ga and bare N)", "r²SCAN+rVV10": -1.39, "HSE06-D3(BJ)": -1.39, "rev-vdW-DF2": -1.21, "RPBE": -0.76, "ωB97M-V": -1.41}], "agreement": {"margin": 0.03, "all methods but RPBE": {"on_each_member's_sign": {"agree": 4, "disagree": 0}, "on_each_pair's_order": {"agree": 5, "disagree": 0, "too_close_to_tell": 1}}, "all methods": {"on_each_member's_sign": {"agree": 4, "disagree": 0}, "on_each_pair's_order": {"agree": 5, "disagree": 0, "too_close_to_tell": 1}}, "HSE06-D3(BJ) against r²SCAN+rVV10": {"on_each_member's_sign": {"agree": 4, "disagree": 0}, "on_each_pair's_order": {"agree": 5, "disagree": 0, "too_close_to_tell": 1}, "mean_difference": -0.025, "mean_absolute_difference_as_percent_of_the_mean_size": 2.8, "mean_absolute_difference_in_changes_between_members_as_percent_of_their_mean_size": 11.5}, "rev-vdW-DF2 against r²SCAN+rVV10": {"on_each_member's_sign": {"agree": 4, "disagree": 0}, "on_each_pair's_order": {"agree": 5, "disagree": 0, "too_close_to_tell": 1}, "mean_difference": 0.215, "mean_absolute_difference_as_percent_of_the_mean_size": 11.0, "mean_absolute_difference_in_changes_between_members_as_percent_of_their_mean_size": 7.7}, "ωB97M-V against r²SCAN+rVV10": {"on_each_member's_sign": {"agree": 2, "disagree": 0}, "on_each_pair's_order": {"agree": 1, "disagree": 0}, "mean_difference": -0.015, "mean_absolute_difference_as_percent_of_the_mean_size": 0.8, "mean_absolute_difference_in_changes_between_members_as_percent_of_their_mean_size": 1.2}, "RPBE against r²SCAN+rVV10": {"on_each_member's_sign": {"agree": 4, "disagree": 0}, "on_each_pair's_order": {"agree": 5, "disagree": 0, "too_close_to_tell": 1}, "mean_difference": 0.64, "mean_absolute_difference_as_percent_of_the_mean_size": 32.8, "mean_absolute_difference_in_changes_between_members_as_percent_of_their_mean_size": 19.2}}}]}